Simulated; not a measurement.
{"formula": "Na3BiSc2Se6", "space_group": "C2/m", "property": "relaxed structure and formation energy", "method": {"name": "r²SCAN", "program": "dft", "known_error": "On compounds other than oxides and halides in our tests, it missed measured formation enthalpies by 0.06 eV per atom and volumes by 1.6% on average. Its competing phases and elements may have used any of our builds. Put on one zero, their energies agreed within 0.13 meV per atom in nine of ten, but about one magnetic run in fifty ended in another state."}, "notes": ["A learned potential took the relaxation's first steps, and DFT finished it. No distortion of lower symmetry was looked for, except any that an order of spins or orbitals brings, so the crystal may be unstable against one.", "The values with spin–orbit coupling rest on a further run, with no atom moved. All the others leave it out. In our tests on four compounds of Pb, formation energies lay 0.12 eV per atom below measured enthalpies on average without the coupling, and 0.03 below with it.", "The hull is built from a list of measured and predicted phases of these elements, in the same method. Most of those were relaxed by a learned potential and then loosely by DFT, which in a few left the potential's cell as it was.", "In our tests the cohesive energies of 22 transition metals missed by 0.4 eV per atom on average, and a compound carries its elements' errors in proportion.", "Without spin–orbit coupling, which lowers free atoms of Tl, Pb, Bi and Po, the cohesive energy is too high.", "A label such as Na1 counts that element's sites, in the structure's order.", "Our list of phases has no other structure of this formula, so none was compared."], "caution": "Some of these results are doubtful; see the notes after them.", "values": {"formation_energy_eV_per_atom": -1.503, "energy_above_hull_meV_per_atom": 10, "cohesive_energy_eV_per_atom": 3.9, "band_gap_eV": 2.26, "gap_is_direct": false, "least_direct_gap_eV": 2.53, "density_g_per_cm3": 4.78, "volume_Å3_per_atom": 24.34, "magnetic_order": "none", "formation_energy_with_spin_orbit_eV_per_atom": -1.475, "band_gap_with_spin_orbit_eV": 2.17, "least_direct_gap_with_spin_orbit_eV": 2.19, "dimensions_of_bonding": 3, "is_polar": false, "nearest_neighbours_Å": {"Sc–Se": 2.74, "Bi–Se": 2.91, "Na–Se": 2.91}, "neighbours": {"Na1": "6 Se (2 at 2.91 and 4 at 3.06 Å) [NaSe₆ octahedron, angles 82 to 98°]", "Na2": "6 Se (2 at 2.95, 2 at 3.01 and 2 at 3.07 Å) [NaSe₆ octahedron, angles 81 to 100°]", "Bi": "6 Se at 2.91 Å [BiSe₆ octahedron, angles 86 to 94°]", "Sc": "6 Se (2 at 2.74 and 4 at 2.75 Å) [ScSe₆ octahedron, angles 85 to 93°]", "Se1": "2 Sc at 2.75 Å, 1 Bi at 2.91 Å and 3 Na (1 at 2.91 and 2 at 3.01 Å)", "Se2": "2 Sc at 2.74 and 2.75 Å, 1 Bi at 2.91 Å and 3 Na (1 at 2.95, 1 at 3.06 and 1 at 3.07 Å)"}, "shortest_distances_of_other_pairs_Å": {"Na–Na": 3.89}, "lowest_mixture_of_other_formulas": [{"formula": "NaScSe2", "space_group": "R-3m", "share_of_atoms": 0.667, "formation_energy_eV_per_atom": -1.843, "structure_is_by_analogy": true}, {"formula": "NaBiSe2", "space_group": "R-3m", "share_of_atoms": 0.333, "formation_energy_eV_per_atom": -0.855, "structure_is_from": "the Materials Project"}], "energy_above_that_mixture_meV_per_atom": 10}, "structure": {"cell": {"a": 6.986, "b": 12.108, "c": 7.294, "beta": 108.76}, "sites": [["Na", "2a", 0, 0, 0], ["Na", "4g", 0, 0.3394, 0], ["Bi", "2d", 0, 0.5, 0.5], ["Sc", "4h", 0, 0.1677, 0.5], ["Se", "4i", 0.223, 0, 0.7242], ["Se", "8j", 0.2487, 0.1759, 0.2753]], "relaxed_in": "r²SCAN", "before_relaxation": {"source": "a calculated one from the Alexandria database", "space_group": "C2/m", "cell": {"a": 7.02, "b": 12.172, "c": 7.373, "beta": 108.67}, "sites": [["Na", "2a", 0, 0, 0], ["Na", "4g", 0, 0.34, 0], ["Bi", "2d", 0, 0.5, 0.5], ["Sc", "4h", 0, 0.1679, 0.5], ["Se", "4i", 0.2218, 0, 0.7226], ["Se", "8j", 0.2487, 0.1762, 0.2766]]}}, "notes_on_the_results": {"notes": ["Through its 6 Se, each Na shares edges with 6 Na, 2 Bi and 4 Sc, and corners with 2 Bi and 4 Sc. Through its 6 Se, Bi shares edges with 6 Na and 6 Sc, and corners with 6 Na. Through its 6 Se, Sc shares edges with 6 Na, 3 Bi and 3 Sc, and corners with 6 Na.", "The formation energy is relative to bcc Na, rhombohedral Bi, hcp Sc (ferromagnetic in r²SCAN, unlike the real metal; the moments lower that metal by about 40 meV per Sc atom) and trigonal Se.", "No moments survive from a start with parallel spins.", "The band gap is indirect, from a point near k = (0.17, 0.25, 0.08) to the zone-boundary point k = (0, 1, 0). The least direct gap lies at a point near k = (0, 0.5, 0). Here k is in the reciprocal axes of the conventional cell.", "Spin–orbit coupling narrows the gap in r²SCAN little, if at all. In our tests on such compounds of Pb, Bi or Po, that gap was typically 20 to 30% narrower than HSE06's, which may itself be too wide."]}, "run_times": {"relaxation_and_ground_state": ["The learned potential PET-MAD, first guess at the structure, which DFT may not use (12 atoms): 14 s on 4 vCPUs (AMD EPYC).", "r²SCAN single point, 3 runs (12 atoms): from 8 s (3×3×3 k-mesh) to 22 s (135 k-points) on 4 vCPUs (Intel Xeon), summing to 50 s.", "r²SCAN relaxation (12 atoms, 36 k-points, 4 steps): 11 s on 4 vCPUs (AMD EPYC).", "r²SCAN single point with band energies (12 atoms, 36 k-points, bands at 80 k-points): 10 s on 16 vCPUs (Intel Xeon).", "r²SCAN single point with band energies, 2 runs (12 atoms, 36 k-points): 11 s (bands at 15 k-points) and 15 s (bands at 40 k-points) on 4 vCPUs.", "r²SCAN+SOC single point with band energies (12 atoms, 3×3×3 k-mesh, bands at 13 k-points): 17 s on 16 vCPUs (Intel Xeon).", "Together these used 14 vCPU-minutes."]}}